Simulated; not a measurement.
{"material": "amorphous Si₈₁Sr₁₉ oxynitride with 56% N", "family": "silicate glasses and oxynitrides", "design": {"base": "Si", "second": "Sr", "second_percent": 19, "third": null, "third_percent": 0, "fourth": null, "fourth_percent": 0, "nitrogen": 56}, "nominal_atomic_percent": {"N": 32.8, "O": 25.77, "Si": 33.55, "Sr": 7.87}, "method": "One cell of this glass, which learned potentials quenched from the melt and DFT then relaxed. One cell's values scatter about the glass's. Springs kept the hot anions from pairing. So fast a quench leaves more disorder than a real glass has, and the composition may really crystallise or unmix. VASP then calculated the cells in r²SCAN+rVV10 at one k-point, without spin. A cell counts as relaxed if no force is over 0.15 eV/Å. A learned potential proposes how the ions follow a strain or a field, and directions in which it slides are pinned. That can leave one cell's modulus a fifth too high. The moduli are Voigt's averages, an upper bound. Neighbours are counted within 1.32 times the cation's usual distance to its three nearest anions, and their means are over the cations. The mean bond length averages each kind of bond's median. The formation energy is from the elements' crystals and molecules, whose runs had their own cutoff and k-meshes, with no correction. The electrons' responses are plain r²SCAN's. The spectrum is of independent electrons on a finer mesh, with the empty bands raised by HSE06's shift. Tauc's line is fitted where α is 30,000 to 200,000 per cm, and no gap is given where it ends well below the cells' lowest transitions. The index is at 633 nm, from ε∞ in a finite field, with that spectrum's dispersion.", "check_against_measurements": {"summary": "Against measurements on dense films and bulk glasses of oxides and oxynitrides, this method's mean error, and its root-mean-square error in a change, were: density 1% low and 5% (45 cases); Young's modulus 18% low and 21% (29 cases); index 1% high and 3% (34 cases); dielectric constant κ 3% low and 37% (76 cases); Tauc gap 13% low and 23% (31 cases, and 1 with no value). Over amorphous materials of all sorts, they were 1% high and 2% for 50 bond lengths, and 1% high and 13% for 53 coordination numbers. No formation energy or thermal conductivity was compared.", "properties": {"density": {"bar": "met", "least_change_taken_as_resolved": "12%"}, "Young's modulus": {"bar": "missed, with an error in a change of 21% (23% among films), against a bar of 11% and 64% for predicting no change", "least_change_taken_as_resolved": "26%"}, "refractive index": {"bar": "missed, with an error in a change of 4.1% among films, against a bar of 3.5% and 19% for predicting no change", "least_change_taken_as_resolved": "7%"}, "dielectric constant κ": {"bar": "missed, with an error in a change of 37% (45% among films), against a bar of 15% and 90% for predicting no change", "least_change_taken_as_resolved": "45%"}, "Tauc gap": {"bar": "missed, with an error in a change of 23%, against a bar of 9% and 39% for predicting no change", "least_change_taken_as_resolved": "26%"}, "mean bond length": {"bar": "missed, with an error in a change of 2.7% among films, against a bar of 2% and 22% for predicting no change", "least_change_taken_as_resolved": "4%"}, "mean coordination number": {"bar": "missed, with an error in a change of 13% (15% among films), against a bar of 10% and 69% for predicting no change", "least_change_taken_as_resolved": "17%"}}}, "atoms_in_the_cell": {"N": 32, "O": 26, "Si": 33, "Sr": 8}, "density_g_per_cm3": 3.211, "youngs_modulus_gpa": 135.703, "mean_coordination": 4.61, "mean_bond_length_angstrom": 2.004, "formation_energy_ev_per_atom": -1.972, "static_dielectric_constant": 8.581, "refractive_index": 1.816, "tauc_gap_ev": 5.075, "bulk_modulus_gpa": 97.528, "shear_modulus_gpa": 53.507, "electronic_dielectric_constant": 3.222, "hse06_gap_between_levels_at_gamma_ev": 4.373, "failures": [], "structure_from_the_learned_potential": {"cubic_cell_side_angstrom": 10.881, "positions_angstrom": {"N": [[5.032, 9.287, 4.348], [8.194, 9.393, 2.402], [3.562, 6.753, 3.571], [7.381, 7.44, 8.291], [7.664, 1.71, 10.667], [9.132, 3.931, 5.117], [9.171, 6.624, 10.115], [1.815, 4.062, 8.119], [4.369, 5.99, 0.967], [4.231, 1.193, 4.912], [4.39, 8.627, 1.634], [6.694, 0.651, 3.92], [3.468, 4.286, 2.524], [7.816, 4.664, 10.335], [6.264, 7.036, 5.696], [2.784, 4.799, 5.327], [9.351, 9.046, 7.188], [10.349, 8.527, 4.291], [8.963, 6.695, 5.894], [10.245, 7.767, 1.538], [1.494, 6.26, 1.672], [6.656, 7.504, 0.209], [0.053, 8.793, 9.718], [9.85, 4.886, 1.489], [6.28, 10.225, 0.455], [7.171, 4.793, 7.111], [4.23, 3.866, 7.648], [2.011, 2.145, 6.272], [6.314, 9.553, 6.965], [3.397, 3.696, 10.66], [2.878, 1.661, 8.886], [1.309, 8.325, 7.215]], "O": [[9.862, 4.386, 7.588], [0.98, 0.048, 7.768], [9.3, 0.17, 4.173], [7.749, 10.446, 8.96], [5.404, 0.616, 9.153], [4.421, 0.284, 2.363], [8.318, 2.218, 6.975], [6.13, 3.118, 9.056], [7.797, 9.078, 4.904], [0.112, 2.177, 8.466], [1.175, 1.086, 0.926], [8.699, 9.214, 10.829], [7.892, 5.662, 3.659], [6.09, 7.22, 3.063], [5.482, 4.833, 4.296], [10.422, 2.057, 2.661], [10.561, 5.901, 3.753], [5.742, 5.748, 9.141], [3.372, 10.018, 8.158], [2.328, 10.315, 5.661], [5.896, 3.528, 0.915], [3.972, 7.975, 10.07], [3.619, 10.635, 10.804], [0.07, 10.167, 2.181], [1.597, 0.976, 3.742], [10.687, 4.23, 10.039]], "Si": [[2.617, 0.974, 5.052], [1.538, 1.602, 7.849], [9.817, 8.02, 10.748], [9.91, 8.993, 2.733], [7.92, 10.448, 3.743], [3.049, 5.976, 2.065], [2.76, 3.802, 6.627], [3.812, 0.303, 9.278], [10.737, 6.175, 2.086], [3.211, 3.402, 9.078], [3.855, 4.983, 4.08], [8.564, 3.765, 6.709], [2.047, 9.82, 7.163], [6.232, 8.786, 5.492], [10.789, 8.674, 8.073], [7.499, 6.478, 6.849], [0.157, 3.843, 8.515], [7.67, 9.151, 7.921], [4.412, 4.262, 0.965], [4.683, 8.031, 3.214], [9.226, 5.509, 4.623], [9.267, 8.38, 5.515], [0.58, 0.849, 2.406], [5.083, 0.209, 3.877], [7.377, 6.417, 9.846], [5.798, 4.429, 8.16], [4.918, 7.45, 0.369], [7.394, 8.977, 0.905], [6.797, 0.392, 10.065], [4.71, 10.23, 1.095], [6.446, 6.14, 4.194], [9.411, 5.064, 10.781], [6.93, 3.217, 10.485]], "Sr": [[10.343, 1.78, 5.325], [6.136, 1.296, 6.688], [1.23, 3.518, 1.229], [1.44, 7.09, 4.977], [10.033, 0.568, 10.285], [4.565, 7.651, 7.934], [8.195, 3.016, 2.723], [1.886, 8.764, 0.573]]}}, "structure_relaxed_by_dft": {"cubic_cell_side_angstrom": 10.883, "positions_angstrom": {"N": [[5.038, 9.296, 4.346], [8.199, 9.404, 2.402], [3.561, 6.75, 3.579], [7.376, 7.441, 8.293], [7.675, 1.717, 10.669], [9.131, 3.929, 5.119], [9.185, 6.626, 10.108], [1.814, 4.057, 8.119], [4.363, 5.991, 0.962], [4.235, 1.218, 4.909], [4.393, 8.626, 1.628], [6.705, 0.652, 3.941], [3.473, 4.292, 2.524], [7.826, 4.668, 10.331], [6.27, 7.037, 5.696], [2.79, 4.819, 5.34], [9.354, 9.061, 7.186], [10.354, 8.516, 4.293], [8.969, 6.695, 5.903], [10.242, 7.765, 1.538], [1.495, 6.277, 1.673], [6.658, 7.509, 0.209], [0.059, 8.819, 9.722], [9.86, 4.884, 1.489], [6.283, 10.229, 0.457], [7.17, 4.786, 7.114], [4.229, 3.871, 7.65], [2.013, 2.152, 6.263], [6.31, 9.552, 6.971], [3.39, 3.699, 10.664], [2.878, 1.657, 8.886], [1.302, 8.33, 7.22]], "O": [[9.86, 4.383, 7.591], [0.977, 0.049, 7.749], [9.321, 0.147, 4.183], [7.749, 10.452, 8.966], [5.404, 0.614, 9.162], [4.427, 0.291, 2.367], [8.321, 2.208, 6.981], [6.126, 3.12, 9.066], [7.799, 9.078, 4.91], [0.113, 2.171, 8.455], [1.141, 1.094, 0.909], [8.697, 9.208, 10.826], [7.894, 5.665, 3.667], [6.08, 7.218, 3.062], [5.487, 4.827, 4.298], [10.403, 2.054, 2.675], [10.571, 5.892, 3.755], [5.752, 5.746, 9.15], [3.37, 10.023, 8.153], [2.338, 10.323, 5.652], [5.893, 3.534, 0.915], [3.99, 7.989, 10.052], [3.615, 10.64, 10.81], [0.079, 10.159, 2.18], [1.595, 0.972, 3.732], [10.688, 4.211, 10.042]], "Si": [[2.62, 0.985, 5.043], [1.543, 1.598, 7.839], [9.826, 8.027, 10.748], [9.913, 8.992, 2.737], [7.927, 10.451, 3.747], [3.05, 5.987, 2.069], [2.765, 3.797, 6.625], [3.809, 0.3, 9.28], [10.738, 6.179, 2.087], [3.217, 3.397, 9.083], [3.858, 4.977, 4.082], [8.562, 3.76, 6.709], [2.046, 9.821, 7.152], [6.229, 8.791, 5.495], [10.785, 8.678, 8.081], [7.499, 6.474, 6.854], [0.157, 3.837, 8.514], [7.665, 9.154, 7.926], [4.404, 4.262, 0.967], [4.675, 8.038, 3.214], [9.231, 5.511, 4.629], [9.276, 8.381, 5.524], [0.562, 0.846, 2.403], [5.089, 0.224, 3.884], [7.38, 6.419, 9.852], [5.799, 4.427, 8.161], [4.923, 7.446, 0.357], [7.397, 8.975, 0.909], [6.802, 0.397, 10.074], [4.713, 10.233, 1.099], [6.445, 6.143, 4.197], [9.42, 5.068, 10.779], [6.935, 3.224, 10.49]], "Sr": [[10.349, 1.771, 5.329], [6.127, 1.297, 6.701], [1.23, 3.513, 1.244], [1.443, 7.082, 4.997], [10.041, 0.556, 10.248], [4.531, 7.622, 7.908], [8.163, 3.02, 2.729], [1.89, 8.759, 0.564]]}}, "run_times": ["melt and quench on the learned potential PET-MAD-S 1.6 (with VASP's single points, to correct its pressure), 6 runs (97 to 104 atoms): 4,018 to 5,613 s each on 4 vCPUs (AMD EPYC).", "r²SCAN+rVV10 relaxation in VASP, 6 runs (97 to 104 atoms): 230 to 1,843 s each on 16 vCPUs (AMD EPYC, Intel Xeon).", "r²SCAN response to a field in VASP, 4 runs (99 to 104 atoms): 678 to 1,595 s each on 16 vCPUs (AMD EPYC, Intel Xeon).", "r²SCAN+rVV10 force constants in VASP, 4 runs (99 to 104 atoms): 420 to 611 s each on 16 vCPUs (AMD EPYC, Intel Xeon).", "r²SCAN+rVV10 elastic constants in VASP, 6 runs (97 to 104 atoms): 612 to 1,051 s each on 16 vCPUs (AMD EPYC, Intel Xeon).", "HSE06 levels in VASP, 4 runs (99 to 104 atoms): 110 to 238 s each on 16 vCPUs (AMD EPYC, Intel Xeon).", "r²SCAN optical spectrum in VASP, 4 runs (99 to 104 atoms): 435 to 900 s each on 16 vCPUs (AMD EPYC)."]}